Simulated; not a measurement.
{"formula": "CuPd4Se8", "space_group": "R-3m", "property": "Bader charges", "method": {"name": "r²SCAN, with Bader's analysis of the density", "program": "our DFT code", "known_error": "In our tests on over 100 crystals, our DFT code's and VASP's mean charges of an element differed by 0.01 e in the median, and by about 0.3 e at most, in perchlorates, where our DFT code's match a calculation with all the electrons."}, "notes": ["Sites are numbered by element in the order of the structure's list, and are given only where an element's atoms differ by 0.05 e or more.", "A Bader charge is not an oxidation state: in a salt it's usually smaller, and in an alloy it also counts how the atoms share the space.", "Our own script averages the atoms' charges, and gives any maximum of the density on a bond between two like atoms of a non-metal or metalloid to those atoms.", "Electrons between the atoms, as in an electride, count as an atom's unless the density has a maximum there."], "values": {"mean_charges_e": {"Cu": 0.52, "Pd": 0.32, "Se": -0.23}, "charges_of_unlike_sites_e": {"Se1": -0.18, "Se2": -0.24}, "mean_basin_volumes_Å3": {"Cu": 12.5, "Pd": 15.6, "Se": 25.6}}, "structure": {"cell": {"a": 7.382, "c": 17.778}, "sites": [["Cu", "3a", 0, 0, 0], ["Pd", "3b", 0, 0, 0.5], ["Pd", "9d", 0.5, 0, 0.5], ["Se", "6c", 0, 0, 0.242], ["Se", "18h", 0.1602, 0.8398, 0.0893]], "relaxed_in": "r²SCAN", "starting_structure": "a calculated one from the Alexandria database"}, "ground_state": {"method": "r²SCAN", "program": "our DFT code", "energy_above_hull_meV_per_atom": 52, "magnetic_order": "none"}, "run_times": {"this_property": ["Our DFT code, r²SCAN single point with Bader charges (13 atoms, 7×7×7 k-mesh): 86 s on 4 vCPUs (Intel Xeon)."]}}